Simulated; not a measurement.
{"material": "HfO2 with Sr on 3.12% of the cation sites and compensating vacancies on 1.56% of the O sites, as a (001) film at +1% biaxial strain", "series": ["Fluorite oxides with 1 Sr on cation sites and 1 anion vacancy, in a cell of 32 formula units, as a (001) film at +1% strain: the host changes", "HfO2 with 1 Sr on cation sites and 1 anion vacancy, in a cell of 32 formula units, as a (001) film: the strain changes", "HfO2 with 1 X on cation sites and 1 anion vacancy, in a cell of 32 formula units, as a (001) film at +1% strain: the element X changes"], "method": "Plane-wave PAW DFT in our DFT code, with static nuclei, in a neutral periodic cell of 32 formula units, Hf31SrO63. Structures were searched with the learned potential PET-MAD, which also proposed the steps, and relaxed on r²SCAN+rVV10's forces at the k-point (¼, ¼, ¼). Values in r²SCAN, PBEsol and LDA are each relaxed again in that functional, on its own lattice, and HSE06's are single points on the r²SCAN+rVV10 structures. Energies, gaps and charges are taken on four k-points that include Γ, after a search for lower electronic states, which also tries spin in the main method, and in the others if the gap is narrow. A gap is between the last filled and the first empty level there, a defect's included. The smooth cutoff is centred at 570 eV, or 510 eV in HSE06. The film is a bulk cell with no surfaces, whose plane is held at this strain from the same composition's stress-free polar phase (positive is tensile). It can stretch and shear out of that plane. The polar phase's long axis is a, its polar and spacer layers alternate along b, and its polar axis is c. Space groups are those of the pure oxides. The starting state was tested for a plateau by relaxing its atoms further, towards 0.001 eV/Å, and then its cell if they moved, and any fall of over 0.5 meV per formula unit was kept. The reversed states and any minimum on a route weren't tested so. The cations are in one fixed quasi-random arrangement. Coordinations are Hoppe's effective ones, with their weighted bond lengths. The dopants' and vacancies' sites aren't searched again in the reversed state, so it can differ in energy. Uniform reversal is a climbing elastic band on which the rows of anions along c are held in step, as is the ions' net shift along a and b. The atoms are otherwise free. A barrier is its top over the starting state. That top wasn't tested for a second unstable direction, so a lower way may lie beside it. The polarisation is half the charge that a reversal moves along c, by Berry phases. Those phases, and the images' and the reversed state's energies, are at (¼, ¼, ¼). The steepest slope is the field along c at which the band's own path would run downhill throughout. Nothing is relaxed in a field, so it only estimates the intrinsic coercive field. Real films switch by nuclei and moving walls, at lower fields. The free path holds no atoms, and its barrier depends on the cell's size. It was searched with PET-MAD, on which its way between the saddles rests. The other methods have only the saddle that is highest in the main one.", "known_errors": ["The checks against measurements give mean differences, for r²SCAN+rVV10 unless another method is named. Our marks were set beforehand. A value's is in brackets, and changes between compositions or stresses have to be within 50% of their size, with 80% going the right way.", "The polarisation by the tetragonal route, against spontaneous ones inferred from Y-doped HfO2 films: 12% off on 3 values (mark 20%). This met our marks.", "That polarisation, against √3 times the remanent one of (111) HfO2 films with Ce, Y or Zr: 2.1 times as large on 5 values (mark 20%); the changes are 46% off; 2 of 2 go the right way. This missed our marks. A remanent value counts only the part of a film that is polar and switches.", "The steepest slope of a uniform reversal's energy against its polarisation, on the route where it's least, against the coercive fields along c of (111) HfO2 films with Ce, Y or Zr: 7.7 times as large on 5 values (mark 50%). This missed our marks. Films switch by nuclei and moving walls.", "Barriers have no measured values. Other dopants weren't checked, nor the effects of vacancies or strain.", "VASP's r²SCAN+rVV10 differs by 4% on 22 barriers (of 74 meV per formula unit on average).", "In undoped crystals, on 24 barriers (of 106 meV per formula unit on average), the differences from the RPA are 5% for r²SCAN+rVV10, 7% for r²SCAN, 5% for PBEsol, 9% for LDA and 12% for HSE06.", "The free path is searched twice, the second time harder, and the lower sound one is kept. ", "Our DFT code warns that the Berry phases' mesh is coarse, but 2×2×4 k-points changed 15 polarisations by 0.3% at most.", "Another quasi-random arrangement of the dopants changed 48 uniform barriers by 11% on average, and 37 meV per formula unit at most."], "doubts": ["Some of these results are doubtful; see the notes after them."], "starting_state": {"r²SCAN+rVV10": {"a_b_c_A": [5.296, 5.073, 5.037], "volume_per_cation_site_A3": 33.83, "by_element": {"Sr": {"coordination": 6.3, "bond_A": 2.444, "bader_charge_e": 1.59}, "Hf": {"coordination": 6.6, "bond_A": 2.135, "bader_charge_e": 2.73}, "O": {"coordination": 3.3, "bond_A": 2.136, "bader_charge_e": -1.37}}, "mean_anion_shifts_from_fluorite_A": {"tetragonal_along_a": 0.355, "polar_along_c": 0.272, "antipolar_along_c": 0.275}, "mean_stress_in_the_plane_GPa": 4.4}, "gap_eV": {"r²SCAN+rVV10": 4.1, "HSE06": 5.23}}, "uniform_reversal": {"by the tetragonal structure": {"motion": "The threefold oxygens go back through their fluorite sites, and the same layers end polar.", "barrier_meV_per_formula_unit": {"r²SCAN+rVV10": 77.2, "LDA": 72.6, "HSE06": 73.5}, "polarisation_uC_per_cm2": {"r²SCAN+rVV10": 46.0, "r²SCAN": 43.9, "PBEsol": 46.5, "LDA": 49.3}, "steepest_slope_as_a_field_there_and_back_MV_per_cm": {"r²SCAN+rVV10": [15.2, 11.1], "LDA": [14.7, 11.4]}, "reversed_state's_energy_meV_per_formula_unit": {"r²SCAN+rVV10": 26.7, "r²SCAN": 24.7, "PBEsol": 22.8, "LDA": 24.5}, "no_field": "In r²SCAN and PBEsol the band takes another way, or is too irregular for one.", "r²SCAN+rVV10": {"tetragonal_minimum": "none, so the band may pass by other structures", "anions'_mean_travel_against_the_cations_A": 0.517, "effective_charge_of_an_anion_over_that_travel_e": -1.91, "images": {"charge_switched_uC_per_cm2": [0.0, 6.1, 12.6, 19.7, 27.4, 35.7, 44.7, 48.3, 48.3, 70.9, 79.0, 85.8, 92.0], "energy_meV_per_formula_unit": [0.0, 7.2, 25.3, 47.6, 65.8, 75.0, 77.1, 76.6, 76.6, 65.1, 48.9, 33.5, 26.7], "largest_force_left_eV_per_A": 0.04}}, "top": {"r²SCAN+rVV10": {"a_b_c_A": [5.296, 5.073, 5.042], "angles_deg": [90.5, 90.1, 90.0], "volume_per_cation_site_A3": 33.86, "by_element": {"Sr": {"coordination": 6.7, "bond_A": 2.426, "bader_charge_e": 1.59}, "Hf": {"coordination": 6.1, "bond_A": 2.124, "bader_charge_e": 2.73}, "O": {"coordination": 3.1, "bond_A": 2.127, "bader_charge_e": -1.37}}, "mean_anion_shifts_from_fluorite_A": {"tetragonal_along_a": 0.299, "polar_along_c": 0.019, "antipolar_along_c": 0.016}, "mean_stress_in_the_plane_GPa": 3.8}, "gap_eV": {"r²SCAN+rVV10": 4.39, "HSE06": 5.54}}}, "with the layers changing roles": {"motion": "The spacer layers turn polar as the polar ones turn into spacers. Halfway is the Pbcn structure, or the tetragonal one where the antipolar shift vanishes.", "barrier_meV_per_formula_unit": {"r²SCAN+rVV10": 38.3, "r²SCAN": 25.9, "PBEsol": 29.7, "LDA": 41.4, "HSE06": 26.4}, "HSE06_along_the_band": {"about": "The r²SCAN+rVV10 top is image 12, where the start is 0. HSE06 was run on each inner image whose r²SCAN+rVV10 energy over the start is positive and exceeds 80% of HSE06's at that top, and its highest counts as its top. Its own path wasn't relaxed.", "energy_by_image_meV_per_formula_unit": {"2": 18.3, "3": 14.4, "5": 8.6, "11": 14.7, "12": 23.4, "13": 22.7, "14": 23.6, "15": 26.4, "16": 20.8}}, "polarisation_uC_per_cm2": {"r²SCAN+rVV10": 46.3, "r²SCAN": 43.9, "PBEsol": 46.6, "LDA": 49.7}, "steepest_slope_as_a_field_there_and_back_MV_per_cm": {"r²SCAN+rVV10": [19.0, 13.4], "r²SCAN": [19.6, 15.1], "PBEsol": [19.9, 15.8], "LDA": [21.7, 15.9]}, "reversed_state's_energy_meV_per_formula_unit": {"r²SCAN+rVV10": 17.8, "r²SCAN": 15.8, "PBEsol": 17.0, "LDA": 19.7}, "antipolar_shift_near_halfway_A": {"r²SCAN+rVV10": 0.26, "r²SCAN": 0.26, "PBEsol": 0.26, "LDA": 0.25}, "r²SCAN+rVV10": {"note": "A structure on the way lies below both polar states, so they're only metastable against it.", "anions'_mean_travel_against_the_cations_A": 0.52, "effective_charge_of_an_anion_over_that_travel_e": -1.91, "images": {"charge_switched_uC_per_cm2": [0.0, 5.8, 12.0, 17.9, 23.5, 30.6, 38.1, 44.8, 47.6, 50.3, 54.8, 61.5, 68.5, 74.1, 80.0, 83.0, 88.2, 92.5], "energy_meV_per_formula_unit": [0.0, 10.1, 25.3, 22.7, 16.4, 23.0, 13.7, 0.0, -8.4, -2.6, 15.5, 32.8, 38.3, 33.6, 31.2, 33.7, 25.3, 17.8], "largest_force_left_eV_per_A": 0.05}}, "top": {"r²SCAN+rVV10": {"a_b_c_A": [5.296, 5.073, 5.12], "angles_deg": [90.2, 84.8, 90.0], "volume_per_cation_site_A3": 34.25, "by_element": {"Sr": {"coordination": 5.8, "bond_A": 2.399, "bader_charge_e": 1.59}, "Hf": {"coordination": 6.3, "bond_A": 2.112, "bader_charge_e": 2.72}, "O": {"coordination": 3.2, "bond_A": 2.117, "bader_charge_e": -1.36}}, "mean_anion_shifts_from_fluorite_A": {"tetragonal_along_a": 0.388, "polar_along_c": -0.108, "antipolar_along_c": 0.269}, "mean_stress_in_the_plane_GPa": -1.0}, "gap_eV": {"r²SCAN+rVV10": 4.02, "HSE06": 5.15}}}, "across the cation planes": {"motion": "The threefold oxygens go on through a plane of cations, by the Pbcm structure. That moves charge the opposite way to the other two routes.", "barrier_meV_per_formula_unit": {"r²SCAN+rVV10": 164.2, "r²SCAN": 178.7, "PBEsol": 165.6, "LDA": 159.2, "HSE06": 195.7}, "polarisation_uC_per_cm2": {"r²SCAN+rVV10": 67.0, "r²SCAN": 68.6, "PBEsol": 66.7, "LDA": 65.8}, "steepest_slope_as_a_field_there_and_back_MV_per_cm": {"r²SCAN+rVV10": [17.8, 17.7], "r²SCAN": [19.0, 18.5], "PBEsol": [18.0, 17.9], "LDA": [18.3, 18.2]}, "reversed_state's_energy_meV_per_formula_unit": {"r²SCAN+rVV10": -0.1, "r²SCAN": -0.1, "PBEsol": -0.1, "LDA": -0.1}, "r²SCAN+rVV10": {"anions'_mean_travel_against_the_cations_A": 0.696, "effective_charge_of_an_anion_over_that_travel_e": -2.06, "images": {"charge_switched_uC_per_cm2": [0.0, 7.4, 17.3, 30.7, 47.7, 66.8, 86.1, 103.3, 116.6, 126.5, 133.9], "energy_meV_per_formula_unit": [0.0, 9.1, 41.0, 90.4, 141.0, 163.9, 140.6, 89.8, 40.5, 8.9, -0.1], "largest_force_left_eV_per_A": 0.04}}, "top": {"r²SCAN+rVV10": {"a_b_c_A": [5.296, 5.073, 4.899], "volume_per_cation_site_A3": 32.9, "by_element": {"Sr": {"coordination": 6.4, "bond_A": 2.468, "bader_charge_e": 1.59}, "Hf": {"coordination": 6.2, "bond_A": 2.125, "bader_charge_e": 2.72}, "O": {"coordination": 3.1, "bond_A": 2.116, "bader_charge_e": -1.36}}, "mean_anion_shifts_from_fluorite_A": {"tetragonal_along_a": 0.354, "polar_along_c": 0.602, "antipolar_along_c": 0.602}, "mean_stress_in_the_plane_GPa": 4.6}, "gap_eV": {"r²SCAN+rVV10": 3.72, "HSE06": 4.83}}}}, "easiest_uniform_route": {"r²SCAN+rVV10": "with the layers changing roles", "LDA": "with the layers changing roles", "HSE06": "with the layers changing roles"}, "lowest_free_path_found": {"search": "PET-MAD relaxed 14 paths, towards 3 reversed states. The one that was kept, by its r²SCAN+rVV10 top, began as the route with the layers changing roles, taken as a moving front. It has 3 high summits in PET-MAD, of which r²SCAN+rVV10 refined 2.", "barrier_meV_per_formula_unit": {"r²SCAN+rVV10": 32.8, "r²SCAN": 20.8, "PBEsol": 22.6, "LDA": 33.7, "HSE06": 19.9}, "PET-MAD": {"deepest_well_on_the_way_under_both_polar_states_meV_per_formula_unit": 28}, "r²SCAN+rVV10": {"barrier_eV_per_cell": 1.05, "barrier_over_the_lowest_uniform_one": 0.86, "rows_of_oxygen_at_the_top": {"under a fifth of the way": 0, "on their way": 13, "over four fifths of the way": 3}}, "top": {"r²SCAN+rVV10": {"a_b_c_A": [5.296, 5.073, 5.113], "angles_deg": [90.1, 85.1, 90.0], "volume_per_cation_site_A3": 34.22, "by_element": {"Sr": {"coordination": 6.1, "bond_A": 2.426, "bader_charge_e": 1.59}, "Hf": {"coordination": 6.4, "bond_A": 2.116, "bader_charge_e": 2.72}, "O": {"coordination": 3.3, "bond_A": 2.121, "bader_charge_e": -1.36}}, "mean_anion_shifts_from_fluorite_A": {"tetragonal_along_a": 0.381, "polar_along_c": -0.116, "antipolar_along_c": 0.269}, "mean_stress_in_the_plane_GPa": -0.1}, "gap_eV": {"r²SCAN+rVV10": 4.05, "HSE06": 5.18}}}, "changes": {"from": "HfO2 with Sr on 3.12% of the cation sites and compensating vacancies on 1.56% of the O sites, as a (001) film at 0% biaxial strain", "the barrier to uniform reversal by the tetragonal structure, in meV per formula unit": {"r²SCAN+rVV10": 0.7, "LDA": 3.9, "HSE06": 2.8, "methods_agree_on_the_sign": "too close to tell among these, but there is no value in r²SCAN and PBEsol"}, "the barrier to uniform reversal with the layers changing roles, in meV per formula unit": {"r²SCAN+rVV10": -38.6, "r²SCAN": -20.5, "PBEsol": -19.4, "LDA": -29.4, "HSE06": -43.8, "methods_agree_on_the_sign": "yes", "note": "The other case's record lists a doubt on this."}, "the barrier to uniform reversal across the cation planes, in meV per formula unit": {"r²SCAN+rVV10": 1.1, "r²SCAN": 3.5, "PBEsol": 2.0, "LDA": -0.9, "HSE06": 5.5, "methods_agree_on_the_sign": "too close to tell"}, "the barrier on the lowest free path found, in meV per formula unit": {"r²SCAN+rVV10": -3.2, "r²SCAN": -16.1, "PBEsol": -11.4, "LDA": -1.6, "HSE06": -18.5, "methods_agree_on_the_sign": "too close to tell", "note": "The two paths lead to different reversed states, by different routes, which the methods can rank differently."}, "the polarisation that reverses by the tetragonal structure, in μC/cm²": {"r²SCAN+rVV10": -3.3, "r²SCAN": -3.6, "PBEsol": -3.1, "LDA": -2.6, "methods_agree_on_the_sign": "yes"}, "the polarisation that reverses across the cation planes, in μC/cm²": {"r²SCAN+rVV10": 1.2, "r²SCAN": 1.5, "PBEsol": 1.0, "LDA": 0.4, "methods_agree_on_the_sign": "yes"}}, "r²SCAN+rVV10_structure_at_the_top_with_the_layers_changing_roles": {"cell_A": [[10.591, 0.0, 0.0], [0.0, 10.145, 0.0], [0.926, -0.036, 10.199]], "fractional_positions": {"Sr": "0.0012 0.9819 0.0077", "Hf": "0.0221 0.9907 0.5422; 0.9839 0.2282 0.2576; 0.9779 0.2648 0.7808; 0.0098 0.4906 0.0415; 0.0304 0.4792 0.5217; 0.9775 0.7544 0.2766; 0.9991 0.7193 0.7409; 0.2205 0.9990 0.2717; 0.2411 0.0218 0.7581; 0.2561 0.2627 0.0404; 0.2803 0.2647 0.5234; 0.2340 0.5226 0.2578; 0.2313 0.4926 0.7859; 0.2700 0.7695 0.0232; 0.2709 0.7665 0.5379; 0.5213 0.9884 0.0231; 0.5203 0.9875 0.5379; 0.4825 0.2285 0.2569; 0.4795 0.2577 0.7819; 0.5057 0.4852 0.0383; 0.5258 0.4834 0.5289; 0.4745 0.7485 0.2742; 0.4912 0.7299 0.7580; 0.7256 0.0086 0.2701; 0.7413 0.0247 0.7592; 0.7587 0.2708 0.0412; 0.7777 0.2671 0.5286; 0.7326 0.5199 0.2675; 0.7320 0.5000 0.7862; 0.7548 0.7567 0.0385; 0.7684 0.7683 0.5391", "O": "0.1446 0.1238 0.1341; 0.0595 0.0940 0.3704; 0.1809 0.1003 0.5881; 0.0715 0.1076 0.8253; 0.1080 0.3733 0.1696; 0.1944 0.4030 0.4192; 0.1186 0.3586 0.6585; 0.1322 0.3605 0.9158; 0.1588 0.6089 0.1007; 0.0644 0.6015 0.3579; 0.1577 0.6133 0.6340; 0.0670 0.5982 0.8725; 0.1165 0.8542 0.1650; 0.1602 0.8734 0.4182; 0.1194 0.8647 0.6648; 0.1903 0.8879 0.9023; 0.4070 0.1441 0.0959; 0.3144 0.1518 0.3510; 0.4143 0.1424 0.6292; 0.3144 0.1603 0.8697; 0.3590 0.3823 0.1649; 0.4440 0.3494 0.4182; 0.3668 0.3924 0.6595; 0.3842 0.3948 0.9117; 0.3969 0.6355 0.1289; 0.3128 0.6560 0.3700; 0.4180 0.6427 0.6021; 0.3211 0.6478 0.8566; 0.3607 0.8939 0.1549; 0.4112 0.8780 0.4154; 0.3718 0.8850 0.6636; 0.4453 0.8498 0.9165; 0.6421 0.1205 0.1273; 0.5614 0.0958 0.3677; 0.6689 0.1101 0.6008; 0.5668 0.0991 0.8532; 0.6084 0.3714 0.1664; 0.6910 0.4027 0.4225; 0.6176 0.3645 0.6638; 0.6338 0.3638 0.9128; 0.6491 0.6090 0.1124; 0.5636 0.6033 0.3618; 0.6611 0.6155 0.6332; 0.5734 0.6021 0.8766; 0.6040 0.8630 0.1564; 0.6638 0.8780 0.4160; 0.6210 0.8695 0.6680; 0.7123 0.9128 0.9269; 0.8878 0.1496 0.1147; 0.8127 0.1519 0.3601; 0.9104 0.1438 0.6246; 0.8163 0.1655 0.8677; 0.8599 0.3903 0.1683; 0.9414 0.3488 0.4191; 0.8667 0.3961 0.6609; 0.8809 0.4027 0.9157; 0.8990 0.6422 0.1227; 0.8124 0.6571 0.3707; 0.9190 0.6400 0.5960; 0.8264 0.6696 0.8601; 0.8467 0.8757 0.1677; 0.9126 0.8760 0.4267; 0.8744 0.8834 0.6818"}}, "notes_on_the_results": {"doubts": ["In r²SCAN the band by the tetragonal structure settled on another way than in r²SCAN+rVV10, so its top (71.4 meV per formula unit) isn't counted as this route's barrier.", "In PBEsol the band by the tetragonal structure settled on another way than in r²SCAN+rVV10, so its top (70.2 meV per formula unit) isn't counted as this route's barrier.", "On the free path HSE06 has only a point at the r²SCAN+rVV10 top, and is much lower there. Its own top may lie elsewhere on that path and be higher."]}, "run_times": ["tighter r²SCAN+rVV10 relaxations of the phases in our DFT code, 5 runs (95 atoms): 53 to 198 s each on 8 vCPUs (AMD EPYC, Intel Xeon).", "one route's r²SCAN+rVV10 relaxations and elastic bands in our DFT code, with starts and steps from PET-MAD, 3 runs (95 atoms): 2,110 to 3,744 s each on 8 vCPUs (Intel Xeon).", "a search for paths with PET-MAD, and its r²SCAN+rVV10 saddles in our DFT code, 2 runs (95 atoms): 1,120 to 1,856 s each on 16 vCPUs (AMD EPYC, Intel Xeon).", "r²SCAN+rVV10 single points in our DFT code, with a search for lower electronic states and Bader charges (95 atoms): 5,631 s on 8 vCPUs (Intel Xeon).", "the phases, bands and saddle relaxed again in r²SCAN, in our DFT code, with steps from PET-MAD (95 atoms): 4,627 s on 8 vCPUs (Intel Xeon).", "tighter r²SCAN relaxations of the phases in our DFT code (95 atoms): 749 s on 8 vCPUs (Intel Xeon).", "r²SCAN single points in our DFT code, with a search for lower electronic states (95 atoms): 583 s on 8 vCPUs (AMD EPYC).", "the phases, bands and saddle relaxed again in PBEsol, in our DFT code, with steps from PET-MAD (95 atoms): 3,076 s on 8 vCPUs (Intel Xeon).", "tighter PBEsol relaxations of the phases in our DFT code (95 atoms): 209 s on 8 vCPUs (AMD EPYC).", "PBEsol single points in our DFT code, with a search for lower electronic states (95 atoms): 798 s on 8 vCPUs (Intel Xeon).", "the phases, bands and saddle relaxed again in LDA, in our DFT code, with steps from PET-MAD (95 atoms): 4,947 s on 8 vCPUs (Intel Xeon).", "tighter LDA relaxations of the phases in our DFT code (95 atoms): 235 s on 8 vCPUs (Intel Xeon).", "LDA single points in our DFT code, with a search for lower electronic states (95 atoms): 236 s on 8 vCPUs (AMD EPYC).", "HSE06 single points in our DFT code, with a search for lower electronic states (95 atoms): 3,489 s on 16 vCPUs (AMD EPYC).", "r²SCAN+rVV10 single points in our DFT code, with a search for lower electronic states and Berry phases (95 atoms): 3,354 s on 8 vCPUs (AMD EPYC).", "r²SCAN single points in our DFT code, with a search for lower electronic states and Berry phases (95 atoms): 3,379 s on 8 vCPUs (Intel Xeon).", "PBEsol single points in our DFT code, with a search for lower electronic states and Berry phases (95 atoms): 1,422 s on 8 vCPUs (Intel Xeon).", "LDA single points in our DFT code, with a search for lower electronic states and Berry phases (95 atoms): 639 s on 8 vCPUs (AMD EPYC).", "HSE06 single points in our DFT code, with a search for lower electronic states (95 atoms): 100 s on one H100."]}